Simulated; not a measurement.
{"formula": "V3Si2O8", "space_group": "Pc", "property": "effective masses", "method": {"name": "r²SCAN+U without spin–orbit coupling or phonons, as the bare bands' conductivity masses, averaged over each edge's carriers at 300 K", "program": "The DFT code and BoltzTraP2 26.3.1"}, "notes": ["A carrier's mass is the harmonic mean over directions.", "The distance to the next band is the least at one k-point, among the states within 0.1 eV of the edge.", "The moments are held in their order, which a real crystal may have lost at 300 K. Another order, even of nearly the same energy, can halve or double a heavy mass.", "Values are capped at 50 mₑ. A heavier mass is only rough, and the interpolation's noise can make it far too light.", "These masses can depend strongly on the U, and with the same U two codes differed by a quarter in one of our tests. Real carriers in such a crystal may hop as small polarons, which are left out.", "Coordinates of k are in the reciprocal axes of the conventional cell.", "The remaining notes are on the crystal's structure and ground state.", "In our tests on oxides, the gap in r²SCAN with a U missed measured ones by 0.5 eV on average, and was about as often too wide as too narrow.", "r²SCAN+U can choose the wrong magnetic order, or give one to a crystal that really has none.", "With a U, an order of the d orbitals can distort a crystal far more than it really does."], "caution": "Some of these results are doubtful; see the notes after them.", "values": {"electron_mass_mₑ": 13, "electron_masses_by_direction_mₑ": {"along b": 4.6, "at 9° from [10−1]": "over 50", "at 5° from [101]": "over 50"}, "electron_density_of_states_mass_mₑ": 17, "effective_density_of_conduction_states_at_300_K_per_cm3": 1.8e+21, "conduction_bottom_at": "zone-boundary point k = (0, 0.5, 0.5)", "distance_to_the_next_conduction_band_of_its_spin_eV": 0.36, "hole_mass_mₑ": 6.6, "hole_masses_by_direction_mₑ": {"along c": 2.3, "normal to the bc plane": "over 50", "along b": "over 50"}, "hole_density_of_states_mass_mₑ": 12, "effective_density_of_valence_states_at_300_K_per_cm3": 1e+21, "valence_top_at": "zone-boundary point k = (0.5, 0, −0.5)", "distance_to_the_next_valence_band_of_its_spin_eV": 0.2}, "structure": {"cell": {"a": 6.258, "b": 8.033, "c": 5.877, "beta": 117.11}, "sites": [["V", "2a", 0, 0.0003, 0], ["V", "2a", 0.2698, 0.2537, 0.3781], ["V", "2a", 0.5235, 0.4975, 0.2573], ["Si", "2a", 0.012, 0.3614, 0.7508], ["Si", "2a", 0.5136, 0.135, 0.0011], ["O", "2a", 0.0246, 0.2456, 0.5284], ["O", "2a", 0.0277, 0.2455, 0.9855], ["O", "2a", 0.2493, 0.4912, 0.867], ["O", "2a", 0.275, 0.0038, 0.8875], ["O", "2a", 0.5043, 0.2501, 0.7708], ["O", "2a", 0.5088, 0.2478, 0.228], ["O", "2a", 0.7586, 0.022, 0.1228], ["O", "2a", 0.7694, 0.4737, 0.6337]], "relaxed_in": "r²SCAN+U (U = 1 eV on V)", "starting_structure": "a calculated one from the Alexandria database"}, "ground_state": {"method": "r²SCAN+U", "program": "dft", "energy_above_hull_meV_per_atom": 26, "magnetic_order": "antiferromagnetic"}, "notes_on_the_results": {"notes": ["The conduction band comes within 0.02 eV of its bottom at the zone-boundary point k = (0.5, 0.5, −0.5) too.", "Electrons, whose edge lies at the zone-boundary point k = (0, 0.5, 0.5): 4.58 mₑ along b, 65 at 9° from [10−1] and 210 at 5° from [101], with a harmonic mean of 12.6. Their band comes within 0.02 eV of that edge at the zone-boundary point k = (0.5, 0.5, −0.5), where the gap counts as direct. Their density-of-states mass, with all bands and valleys, is 17.1 mₑ. At the edge's own wavevector, the next band of its spin lies 0.51 eV higher. Among the states within 0.1 eV of the edge, that vertical distance falls to about 0.36 eV.", "The valence band comes within 0.02 eV of its top at the zone-boundary point k = (0.5, 0.5, −0.5) too.", "Holes, whose edge lies at the zone-boundary point k = (0.5, 0, −0.5): 2.29 mₑ along c, 89 normal to the bc plane and 240 along b, with a harmonic mean of 6.63. Their band comes within 0.02 eV of that edge at the zone-boundary point k = (0.5, 0.5, −0.5), where the gap counts as direct. Their density-of-states mass, with all bands and valleys, is 11.7 mₑ. At the edge's own wavevector, the next band of its spin lies 0.34 eV lower. Among the states within 0.1 eV of the edge, that vertical distance falls to about 0.20 eV.", "HSE06 puts the valence top at zone-boundary point k = (0, 0.5, 0.5), so the holes' masses may differ from these.", "The gap of these bands, 0.60 eV, is well under HSE06's, 1.70, but HSE06 can overstate the gaps of such compounds, so either may be the nearer.", "The remaining notes are on the crystal's structure and ground state.", "The crystal's relaxation began in space group Cmce with 26 atoms in the primitive cell, and didn't keep that symmetry."], "on_the_method": {"known_error": "We have no test on magnets or on bands as narrow as its electrons' and holes', whose masses depend strongly on the functional and the U, and whose real carriers often hop as small polarons."}}, "run_times": {"this_property": ["r²SCAN+U single point with band energies, 4 runs (26 atoms, 168 k-points, spin-polarised): from 85 s to 2.4 min (both of those: bands at 320 k-points) on 16 vCPUs (AMD EPYC), summing to 7.5 min.", "BoltzTraP2, band interpolation and Boltzmann transport (26 atoms, 10 bands, 370 irreducible k-points): 9 s on 4 vCPUs (AMD EPYC).", "Together these used 2.0 vCPU-hours."]}}